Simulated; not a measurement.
{"formula": "Ca6Au2P", "space_group": "P2_1/c", "property": "electric field gradients and quadrupole couplings", "method": {"name": "r²SCAN", "program": "dft", "known_error": "These runs use's own PAW data, which differ from the ground state's."}, "notes": ["The gradients are for atoms at rest. Vzz is the tensor's principal value of largest size. A coupling is the size of eQVzz/h, for the isotope's tabulated quadrupole moment Q (Stone, IAEA, INDC(NDS)-0833, 2021). A site's number counts its element's sites in the structure's order.", "Spin–orbit coupling is left out, which can move the gradients at and beside Au. In our tests it moved some heavy elements' by next to nothing, and Bi's in Bi₂Se₃ by over half."], "caution": "Some of these results are doubtful; see the notes after them.", "values": {"sites": {"Ca1": {"Vzz_1e21_V_per_m2": 2.85, "asymmetry": 0.99, "isotope": "43Ca", "quadrupole_coupling_size_MHz": 2.81, "highest_NQR_line_MHz": 0.538}, "Ca2": {"Vzz_1e21_V_per_m2": -3.23, "asymmetry": 0.68, "isotope": "43Ca", "quadrupole_coupling_size_MHz": 3.18, "highest_NQR_line_MHz": 0.648}, "Ca3": {"Vzz_1e21_V_per_m2": -2.61, "asymmetry": 0.42, "isotope": "43Ca", "quadrupole_coupling_size_MHz": 2.58, "highest_NQR_line_MHz": 0.542}, "Au": {"Vzz_1e21_V_per_m2": 15.9, "asymmetry": 0.5, "Vzz_axis": "towards a neighbouring Ca", "isotope": "197Au", "quadrupole_coupling_size_MHz": 211, "highest_NQR_line_MHz": 110}, "P": {"Vzz_1e21_V_per_m2": 0.56, "asymmetry": 0.5}}}, "structure": {"cell": {"a": 7.033, "b": 7.739, "c": 12.335, "beta": 122.88}, "sites": [["Ca", "4e", 0.0969, 0.047, 0.2471], ["Ca", "4e", 0.2378, 0.6863, 0.0713], ["Ca", "4e", 0.3911, 0.1777, 0.065], ["Au", "4e", 0.3068, 0.1086, 0.76], ["P", "2a", 0, 0, 0]], "relaxed_in": "r²SCAN", "starting_structure": "a calculated one from the Alexandria database"}, "ground_state": {"method": "r²SCAN", "program": "dft", "energy_above_hull_meV_per_atom": 83, "magnetic_order": "none"}, "notes_on_the_results": {"notes": ["By Löwdin's projections in the DFT code, Au's d orbitals hold 9.71 electrons, and dxy + dx²−y² − (dxz + dyz)/2 − dz² is 0.00, with z along the axis of Vzz. These counts move charge from anions to cations, so they compare only between sites with like neighbours, and to about 0.03 electron. A positive imbalance makes Vzz more positive, but uneven p orbitals, which aren't counted, often outweigh it.", "The gradient at Au is less sure than the known error says. Those of linear gold(I) were 11 to 38% too small, and those of square-planar gold(III) up to 1.9 mm/s off, most of all where the measured one is near zero.", "At Ca1, Ca2, Ca3 and P, a coarser mesh of k-points may change the gradient by up to a quarter, or by 0.04 × 10²¹ V/m² where it is small.", "Where the asymmetry is near 1, Vzz's sign and axis say little."]}, "run_times": {"this_property": ["r²SCAN single point with electric field gradients (18 atoms, 336 k-points): 55 s on 16 vCPUs (Intel Xeon).", "r²SCAN single point with electric field gradients on a coarser k-mesh as a check (18 atoms, 168 k-points): 4.0 min on 4 vCPUs (Intel Xeon).", "r²SCAN single point (18 atoms, 168 k-points): 43 s on 16 vCPUs (Intel Xeon).", "Together these used 42 vCPU-minutes."]}}